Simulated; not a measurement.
{"formula": "La2SiO5", "space_group": "C2/c", "property": "large polarons", "method": {"name": "r²SCAN, by Fröhlich's model and Feynman's solution of it, from the band masses, the Born charges and the vibrations at Γ", "program": "dft", "known_error": "In our tests on six simple semiconductors and halides, the electrons' coupling lay within 20% of the value that follows from measurements in five (listed by Devreese, arXiv:cond-mat/0004497) and was half of it in CuCl (whose measured phonon we took from memory), and holes, edges of d or f bands and compounds of Pb, Bi or Po weren't tested."}, "notes": ["Masses are in electron masses, at the polar phonons' energy from each band edge, and α is the Fröhlich coupling. The model leaves out short-range forces, which can trap a carrier whatever its α.", "Here k is in the reciprocal vectors of the cell that is given.", "The remaining notes are on the crystal's structure and ground state.", "The gap in r²SCAN is typically 20 to 30% too narrow, by our tests."], "caution": "The crystal's structure or ground state is in some doubt; see the notes after the results.", "structure": {"cell": {"a": 14.846, "b": 7.052, "c": 11.072, "beta": 121.6}, "sites": [["La", "8f", 0.0369, 0.2495, 0.4628], ["La", "8f", 0.1461, 0.1235, 0.8313], ["Si", "8f", 0.1787, 0.4153, 0.3126], ["O", "8f", 0.0167, 0.0891, 0.8947], ["O", "8f", 0.0964, 0.5143, 0.1589], ["O", "8f", 0.118, 0.2203, 0.3124], ["O", "8f", 0.1913, 0.4448, 0.9386], ["O", "8f", 0.2067, 0.13, 0.6649]], "relaxed_in": "r²SCAN", "starting_structure": "a calculated one from the Alexandria database"}, "values": {"electron_frohlich_coupling": 3.98, "electron_polaron_binding_meV": 211, "electron_polaron_mass_m_e": 2.9, "hole_frohlich_coupling": 8.48, "hole_polaron_binding_meV": null, "hole_polaron_mass_m_e": null, "mean_longitudinal_polar_phonon_meV": 50}, "ground_state": {"method": "r²SCAN", "program": "dft", "energy_above_hull_meV_per_atom": 23, "magnetic_order": "none"}, "notes_on_the_results": {"notes": ["ε∞ is 3.48 and ε₀ is 16.4, and 1/ε∞ − 1/ε₀, as a mean over directions, is 0.225. The longitudinal polar modes that screen most lie between 28 and 121 meV. One mean stands for them only roughly.", "Electrons, at Γ: the conductivity mass is 1.1, and α uses ⟨√m⟩² = 0.99. Summed over the polar modes, α is 3.98, and with a mean phonon of 50 meV the length √(ħ/2mω) is 8.8 Å. The polaron is bound by 211 meV, and its mass is 2.9.", "Holes, at Γ: the conductivity mass is 4.6, and α uses ⟨√m⟩² = 4.6. Summed over the polar modes, α is 8.48, and with a mean phonon of 51 meV the length √(ħ/2mω) is 4.0 Å. The polaron is bound by 536 meV, and its mass is 320. With the band's anisotropy, the coupling adds to the polaron's mass, to first order, as α = 11.30 would in a round band. By direction and band, the masses run from about 1.5 to 11 or more, so one mass stands for them only roughly. The polaron's binding and mass count as no value, since so strongly coupled a carrier may well trap itself and hop, which a large polaron's model doesn't describe. Another valley at the zone-boundary point k = (1, 0, 0), 0.10 eV further from the gap, is left out.", "Each band within 0.12 eV of an edge is calculated out to 0.4 Å⁻¹ from it, and interpolated smoothly between the calculated directions. The conductivity mass is from the carriers' mean squared speed in those bands, by Boltzmann's weights. Their kT is set to two fifths of the phonons' energy, so that a parabolic band's current would be carried at that energy.", "For the coupling and the range of masses, a band is taken as a parabola in each direction, which understates α and the polaron's mass where it flattens further out. Where it doesn't reach the phonons' energy, the parabola is fitted where it comes nearest to that, and is rough. In the coupling, a split-off band counts by its Boltzmann factor at 300 K, or is left out if it's over 0.04 eV away and flat in some direction. A polaron's mass is the conductivity mass times the factor that Feynman's whole solution gives for the ellipsoid that best fits its band.", "The remaining notes are on the crystal's structure and ground state.", "The crystal lies 23 meV per atom above another structure of this formula, one from the Materials Project in space group P2_1/c."]}, "run_times": {"this_property": ["r²SCAN DFPT Γ-point phonons, permittivity and Born charges with their ground state (32 atoms, 24 k-points, further k-points of its own for the field's response): 1.7 min on 16 vCPUs (AMD EPYC).", "r²SCAN single point with band energies, 4 runs (32 atoms, 24 k-points): from 9 s (bands at 5 k-points) to 26 s (bands at 105 k-points) on 16 vCPUs (AMD EPYC), summing to 54 s.", "Together these used 41 vCPU-minutes."]}}